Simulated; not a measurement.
{"material": "amorphous SiO₂/largely crystalline HfO₂ with an oxide layer of 75% Ti and 25% Tb", "family": "dipole layers between amorphous silica and largely crystalline hafnia", "design": {"dopant": "Tb", "codopant": "Ti", "share": 75}, "added_cations_1e14_per_cm2": {"Tb": 1.81, "Ti": 5.44}, "method": "Learned potentials made this structure. NEP89 quenched the two films, and PET-MAD relaxed them, and then, with every mass set to 25 u, melted the middle of the stack at 5000 K, held it at 3200 K for 4.5 ps, cooled it to 1400 K in 9 ps and then to 100 K, and relaxed it. r²SCAN in our DFT code at 500 eV (PAW, Γ point, dipole correction) then relaxed it for up to 12 steps, towards 0.12 eV/Å. Atoms tagged 0 stayed where the potentials put them, and those tagged 2 moved as one body. The undoped stacks' and crystalline oxides' values were calculated beforehand in our DFT code, with the same PAW files. A threshold shift is the vacuum step of a blank, which is the same stack with a layer of HfO₂, less this stack's. The learned potential is poor for open 4f shells, so it melted Y in place of Tb, and only the DFT relaxation tells the two apart. There Tb is trivalent, with its 4f electrons held in the core, so their levels are left out of the gap.", "check_against_measurements": "This method missed its check: for six elements, differences between mean shifts were 0.32 V off, where 0.25 was allowed and predicting no change gives 0.44. That supports a large change's direction, and not its size. The other quantities are unchecked. No measured shift was compared for Tb. Measured with Ti alone, in other stacks: about +0.25 V for 1 nm of its oxide (Maeng et al., Applied Physics Letters 96, 082905, 2010).", "limits": "There is no silicon channel, gate metal or fixed charge, and the layer was put at the interface by hand. The potentials have no explicit long-range electrostatics. PET-MAD's energies favour large dipoles more than r²SCAN's do, so it probably exaggerates differences between layers. The slab's free faces can set its gap. The melt's height is fixed by an assumed volume for each oxide, which the added thickness mostly repeats.", "note": "This is one small glass. Its step scatters from glass to glass by 0.6 to 1.2 V, depending on the layer, so only the mean of many is a prediction. A state's shares are as our DFT code divides it among the atoms, and another division would give other shares.", "caution": "Some of these results are doubtful; see the notes after them.", "zero_of_the_shifts": "The blank only adds HfO₂ to HfO₂, which should shift nothing, yet its vacuum step lies 0.26 ± 0.05 V from that of the stack with no layer, for an unknown cause. So the zero of these shifts is unsure by about that much, and those from the blank were mostly more negative than the measured ones. This layer's mean shift is negative from the blank and positive from the stack with no layer, so the calculation doesn't show which way it moves a threshold.", "threshold_shift_of_all_cells_V": {"mean": -0.127, "standard_error": 0.06, "cells": 128, "mean_from_the_stack_with_no_layer": 0.138}, "r2SCAN": {"vacuum_step_hafnia_less_silica_eV": -0.372, "slab_gap_eV": 2.968, "highest_filled_state_shares": {"O": 0.95, "Si": 0.0, "Hf": 0.03, "Tb": 0.01, "Ti": 0.01}, "lowest_empty_state_shares": {"O": 0.21, "Si": 0.01, "Hf": 0.0, "Tb": 0.0, "Ti": 0.78}, "threshold_shift_V": -0.544, "largest_force_left_eV_per_angstrom": 0.099, "dopants": {"Tb": {"effective_coordination_number": 5.97, "oxygen_bond_angstrom": 2.352, "share_of_its_oxygens_on_Si": 0.31, "share_of_its_oxygens_on_Hf": 0.92}, "Ti": {"effective_coordination_number": 4.51, "oxygen_bond_angstrom": 1.868, "share_of_its_oxygens_on_Si": 0.4, "share_of_its_oxygens_on_Hf": 0.64}}, "Si_O_Si_bridges": 40, "oxygens_on_one_Si": 16, "O_O_bonds": 0}, "structure_from_the_learned_potentials": {"cell_angstrom": [10.5, 10.5, 30.0], "elements": "O O O O O O O O O O Si O O Si O Si O Si Si Si O O Si O Si Si O O O O O O O O O Si Si Si Si O O O O Si Si Si Si O O O O O O Si O Si Si Si O Si Si O O O Si O O O O O O O O O Hf O O Hf O O O O Hf Hf O Hf Hf O O O O O O O Hf Hf Hf O O O Hf O O O O Hf O O O O O Hf Hf O O O O Hf O O O Hf Hf O O Hf Hf O O O Hf O Hf O O Hf Hf O Hf O Hf O O O O O Tb Ti Ti Tb O O O O O O O O Ti O Ti O Ti O O Ti O", "tags": "11111101011001100110110011000111111010000000110010101101010001010100000021221212222211112112111112211221111222121222221121212211222221111121221111111111111111111111111", "positions_angstrom": [[10.143, 3.061, 14.241], [3.926, 5.925, 10.802], [8.66, 9.836, 10.745], [0.662, 0.185, 10.846], [9.304, 6.496, 11.468], [5.464, 1.2, 13.588], [4.453, 9.65, 7.177], [7.866, 0.475, 13.063], [8.537, 1.467, 6.728], [9.539, 6.959, 17.385], [2.783, 5.609, 11.899], [7.376, 3.233, 5.415], [0.946, 4.693, 7.417], [1.008, 2.365, 13.838], [6.135, 0.042, 11.024], [6.876, 3.673, 9.339], [5.668, 2.308, 6.94], [5.848, 7.835, 12.57], [1.108, 3.274, 10.893], [7.638, 4.477, 6.456], [7.632, 4.651, 10.408], [6.96, 2.127, 9.82], [7.037, 1.801, 6.201], [3.736, 7.984, 9.236], [6.863, 0.854, 14.315], [9.996, 10.148, 9.916], [4.227, 7.091, 6.829], [0.634, 2.072, 7.009], [2.06, 8.692, 7.31], [4.577, 0.112, 18.845], [2.923, 8.111, 20.14], [3.308, 5.664, 13.413], [6.528, 10.412, 15.616], [10.184, 4.055, 10.867], [0.014, 9.237, 16.292], [10.15, 5.696, 7.441], [9.911, 8.547, 17.587], [1.544, 3.213, 7.746], [5.978, 0.838, 9.588], [6.539, 0.26, 5.824], [0.088, 8.867, 9.143], [5.784, 6.479, 8.806], [7.687, 3.846, 7.954], [4.573, 2.698, 8.066], [0.1, 7.092, 12.426], [4.762, 6.996, 9.959], [0.469, 8.68, 7.561], [9.09, 5.178, 6.316], [5.561, 7.895, 10.995], [5.279, 3.87, 8.981], [1.469, 6.557, 11.751], [10.352, 9.984, 6.785], [0.997, 2.192, 12.174], [7.49, 10.015, 11.812], [9.738, 0.863, 8.916], [8.668, 3.364, 14.741], [5.798, 6.813, 7.199], [9.166, 5.235, 10.414], [4.536, 1.378, 9.022], [9.944, 0.983, 7.315], [3.575, 8.362, 7.647], [4.821, 8.7, 13.451], [6.461, 5.6, 6.37], [2.839, 10.341, 12.323], [6.073, 9.755, 7.04], [2.326, 4.13, 11.474], [9.519, 5.755, 8.934], [6.605, 8.215, 6.888], [3.15, 3.108, 7.406], [6.627, 10.364, 8.456], [1.504, 2.949, 9.334], [10.481, 7.232, 7.044], [4.698, 1.328, 22.767], [4.474, 2.939, 18.964], [1.196, 8.049, 24.157], [1.193, 9.303, 22.574], [1.352, 0.097, 18.904], [6.445, 5.464, 23.056], [3.399, 0.109, 15.103], [1.198, 6.578, 22.769], [6.444, 4.09, 24.527], [8.192, 9.305, 22.574], [9.946, 5.466, 23.057], [4.698, 2.797, 24.158], [8.797, 9.499, 18.399], [2.991, 1.468, 19.368], [1.201, 9.15, 20.417], [3.319, 5.195, 16.609], [8.195, 6.58, 22.767], [1.185, 5.65, 19.081], [2.969, 1.465, 17.212], [1.199, 4.052, 22.577], [7.935, 7.118, 19.289], [0.673, 8.13, 18.61], [8.041, 6.212, 13.741], [4.593, 0.336, 16.849], [4.999, 4.0, 17.308], [2.948, 1.65, 24.584], [2.945, 4.091, 24.535], [8.725, 4.0, 16.218], [8.106, 8.866, 20.465], [9.941, 1.651, 24.584], [2.948, 6.901, 24.585], [1.3, 2.67, 18.999], [4.495, 5.528, 18.977], [10.212, 1.403, 19.28], [10.062, 2.791, 20.8], [6.445, 9.341, 24.532], [8.196, 1.333, 22.758], [4.696, 6.58, 22.765], [6.563, 10.242, 20.816], [9.943, 0.215, 23.058], [4.44, 4.187, 20.525], [6.444, 6.899, 24.584], [9.946, 6.901, 24.583], [4.702, 9.304, 22.572], [4.693, 4.052, 22.576], [2.945, 0.215, 23.057], [2.865, 9.196, 17.064], [8.226, 2.167, 19.13], [1.195, 1.328, 22.774], [4.74, 9.218, 20.359], [4.697, 8.049, 24.156], [7.971, 4.279, 13.639], [2.946, 9.342, 24.526], [8.196, 2.799, 24.153], [1.505, 0.087, 16.541], [2.92, 2.803, 20.899], [8.196, 4.057, 22.571], [6.45, 1.648, 24.581], [8.195, 8.05, 24.158], [9.944, 4.093, 24.528], [6.448, 0.212, 23.056], [2.977, 0.029, 20.935], [10.128, 1.232, 17.227], [1.245, 4.067, 20.474], [8.396, 3.841, 20.357], [2.876, 5.317, 21.019], [1.196, 2.801, 24.161], [5.769, 1.998, 17.028], [2.947, 5.463, 23.061], [9.941, 9.342, 24.529], [9.929, 10.47, 20.809], [6.47, 4.873, 20.714], [0.946, 0.777, 14.285], [7.695, 6.492, 15.594], [2.929, 7.124, 18.176], [3.403, 4.542, 14.886], [6.136, 6.638, 19.369], [7.914, 1.15, 17.193], [9.032, 4.852, 18.753], [6.196, 7.729, 20.878], [0.291, 8.704, 12.571], [7.805, 2.0, 15.022], [2.243, 3.158, 14.449], [6.579, 5.18, 17.725], [9.927, 5.278, 20.96], [6.162, 6.381, 13.094], [4.171, 10.389, 13.543], [4.952, 3.838, 15.251], [10.07, 6.45, 19.373], [9.983, 7.885, 20.706], [8.255, 5.554, 17.064], [5.143, 7.985, 18.612], [10.058, 6.551, 13.822], [1.085, 10.346, 12.535], [7.315, 8.592, 12.608]]}, "structure_after_r2SCAN": {"cell_angstrom": [10.5, 10.5, 30.0], "elements": "O O O O O O O O O O Si O O Si O Si O Si Si Si O O Si O Si Si O O O O O O O O O Si Si Si Si O O O O Si Si Si Si O O O O O O Si O Si Si Si O Si Si O O O Si O O O O O O O O O Hf O O Hf O O O O Hf Hf O Hf Hf O O O O O O O Hf Hf Hf O O O Hf O O O O Hf O O O O O Hf Hf O O O O Hf O O O Hf Hf O O Hf Hf O O O Hf O Hf O O Hf Hf O Hf O Hf O O O O O Tb Ti Ti Tb O O O O O O O O Ti O Ti O Ti O O Ti O", "tags": "11111101011001100110110011000111111010000000110010101101010001010100000021221212222211112112111112211221111222121222221121212211222221111121221111111111111111111111111", "positions_angstrom": [[10.3, 3.156, 14.274], [3.956, 5.915, 10.788], [8.713, 9.849, 10.75], [0.737, 0.228, 10.806], [9.341, 6.51, 11.448], [5.559, 1.255, 13.579], [4.453, 9.65, 7.177], [7.935, 0.471, 13.052], [8.537, 1.467, 6.728], [9.669, 7.078, 17.364], [2.813, 5.628, 11.891], [7.376, 3.233, 5.415], [0.946, 4.693, 7.417], [1.124, 2.405, 13.828], [6.17, 0.044, 11.022], [6.876, 3.673, 9.339], [5.668, 2.308, 6.94], [5.89, 7.846, 12.576], [1.126, 3.293, 10.891], [7.638, 4.477, 6.456], [7.642, 4.648, 10.406], [6.962, 2.126, 9.805], [7.037, 1.801, 6.201], [3.736, 7.984, 9.236], [6.965, 0.916, 14.301], [10.044, 10.165, 9.924], [4.227, 7.091, 6.829], [0.634, 2.072, 7.009], [2.06, 8.692, 7.31], [4.755, 0.253, 18.827], [3.076, 8.247, 20.126], [3.343, 5.711, 13.4], [6.629, 10.494, 15.614], [10.196, 4.06, 10.868], [0.165, 9.341, 16.263], [10.15, 5.696, 7.441], [10.046, 8.664, 17.558], [1.544, 3.213, 7.746], [5.978, 0.838, 9.588], [6.539, 0.26, 5.824], [0.088, 8.867, 9.143], [5.784, 6.479, 8.806], [7.687, 3.846, 7.954], [4.573, 2.698, 8.066], [0.147, 7.132, 12.382], [4.772, 7.007, 9.964], [0.469, 8.68, 7.561], [9.09, 5.178, 6.316], [5.553, 7.911, 11.008], [5.279, 3.87, 8.981], [1.51, 6.587, 11.711], [10.352, 9.984, 6.785], [1.046, 2.209, 12.168], [7.535, 10.024, 11.804], [9.738, 0.863, 8.916], [8.802, 3.431, 14.736], [5.798, 6.813, 7.199], [9.175, 5.235, 10.416], [4.536, 1.378, 9.022], [9.944, 0.983, 7.315], [3.575, 8.362, 7.647], [4.912, 8.744, 13.481], [6.461, 5.6, 6.37], [2.907, 10.352, 12.323], [6.073, 9.755, 7.04], [2.337, 4.158, 11.464], [9.519, 5.755, 8.934], [6.605, 8.215, 6.888], [3.15, 3.108, 7.406], [6.627, 10.364, 8.456], [1.504, 2.949, 9.334], [10.481, 7.232, 7.044], [4.87, 1.458, 22.749], [4.635, 3.077, 18.934], [1.368, 8.179, 24.139], [1.365, 9.433, 22.556], [1.52, 0.235, 18.888], [6.617, 5.594, 23.038], [3.505, 0.168, 15.1], [1.37, 6.707, 22.751], [6.616, 4.22, 24.509], [8.364, 9.435, 22.556], [10.117, 5.596, 23.039], [4.87, 2.927, 24.14], [8.933, 9.629, 18.356], [3.165, 1.61, 19.352], [1.361, 9.282, 20.403], [3.454, 5.226, 16.588], [8.367, 6.71, 22.749], [1.333, 5.788, 19.062], [3.131, 1.583, 17.186], [1.371, 4.182, 22.559], [8.106, 7.264, 19.303], [0.799, 8.271, 18.596], [8.11, 6.286, 13.732], [4.742, 0.448, 16.835], [5.165, 4.103, 17.272], [3.119, 1.78, 24.566], [3.117, 4.221, 24.517], [8.819, 4.037, 16.228], [8.276, 9.004, 20.463], [10.113, 1.781, 24.566], [3.119, 7.031, 24.567], [1.473, 2.811, 18.983], [4.677, 5.669, 18.95], [10.384, 1.551, 19.271], [10.23, 2.931, 20.78], [6.617, 9.471, 24.514], [8.368, 1.463, 22.74], [4.868, 6.71, 22.747], [6.734, 10.37, 20.789], [10.115, 0.345, 23.04], [4.613, 4.328, 20.5], [6.616, 7.028, 24.566], [10.117, 7.031, 24.565], [4.874, 9.434, 22.554], [4.865, 4.182, 22.558], [3.117, 0.345, 23.039], [3.02, 9.313, 17.103], [8.398, 2.305, 19.107], [1.367, 1.458, 22.756], [4.895, 9.354, 20.34], [4.869, 8.179, 24.138], [8.12, 4.353, 13.632], [3.118, 9.472, 24.508], [8.368, 2.929, 24.135], [1.652, 0.194, 16.57], [3.099, 2.937, 20.88], [8.368, 4.187, 22.553], [6.622, 1.778, 24.563], [8.367, 8.179, 24.14], [10.116, 4.222, 24.51], [6.62, 0.342, 23.038], [3.151, 0.164, 20.911], [10.309, 1.347, 17.213], [1.418, 4.205, 20.458], [8.558, 3.972, 20.349], [3.052, 5.452, 20.99], [1.368, 2.931, 24.143], [5.925, 2.123, 16.99], [3.118, 5.593, 23.043], [10.112, 9.472, 24.511], [10.094, 10.599, 20.778], [6.651, 5.008, 20.696], [1.037, 0.818, 14.253], [7.814, 6.564, 15.582], [3.087, 7.247, 18.159], [3.526, 4.577, 14.869], [6.299, 6.785, 19.363], [8.083, 1.237, 17.191], [9.186, 4.982, 18.736], [6.336, 7.857, 20.866], [0.334, 8.747, 12.491], [7.96, 2.044, 14.971], [2.409, 3.148, 14.399], [6.739, 5.288, 17.702], [10.085, 5.408, 20.937], [6.214, 6.393, 13.093], [4.256, 10.44, 13.541], [5.108, 3.933, 15.199], [10.221, 6.586, 19.368], [10.15, 8.011, 20.71], [8.414, 5.633, 17.055], [5.304, 8.132, 18.597], [10.127, 6.626, 13.798], [1.153, 10.381, 12.51], [7.37, 8.583, 12.572]]}, "notes_on_the_results": {"known_limit": "Where our DFT code holds a lanthanide's 4f shell in the core, it uses pslibrary's PAW files with an added f projector. That projector was set by agreement with VASP, so a repeat in VASP isn't wholly independent. "}, "run_times": ["melt and quench of 2 cells with the learned potential PET-MAD, 64 runs (167 atoms): 2,082 to 5,155 s each on 4 vCPUs (AMD EPYC, Intel Xeon).", "r²SCAN relaxation in our DFT code, 128 runs (167 atoms): 120 to 1,335 s each on 16 vCPUs (AMD EPYC, Intel Xeon).", "HSE06 single point in our DFT code, 4 runs (167 atoms): 457 to 1,070 s each on 16 vCPUs (AMD EPYC, Intel Xeon)."]}